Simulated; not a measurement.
{"formula": "CaFeCoGe2", "space_group": "I-4m2", "property": "orbital make-up of the electronic states", "method": {"name": "r²SCAN, with Löwdin's projections of the states", "program": "our DFT code", "known_error": "In our tests on 61 crystals, our DFT code and VASP agreed within 0.05 eV on a centre and 1 point on a share nine times in ten, but another choice of orbitals often changes a share by 10 to 60% of itself, and typically moves a centre by 0.1 eV, or by 0.3 for an early metal's d and 0.7 for a metal's p."}, "notes": ["Our DFT code projects the states on free atoms' orbitals, made orthogonal by Löwdin's method, and our own script averages over energy, so counts and shares are approximate.", "A shell's centre is the mean energy of the middle 80% of its filled states, over all its element's atoms, and its marks are the means around their 10% and 90% points. Its count includes its share of the bonds, so a formally empty shell has one too.", "Energies are from the Fermi level, and states are counted down to −12 eV, or −17 for Ge 4s and Ge 4p. A shell may have gaps between its marks, so its centre is a mean and needn't be a level. Weight in a distant band can pull a mark far out, and the centre too.", "Densities of states are of both spins, and are converged to about 5%, except beside narrow peaks and in dips. Those at the Fermi level are averaged over about 0.1 eV, so beside a steep edge they take in its tail.", "The rest of the states lies in shells that aren't named, such as most elements' outer s, or in no orbital, as between the atoms. Most metals' empty p shells aren't projected on, so their neighbours' counts and shares take in part of that weight.", "The empty d shell of Ca is projected on for the shares, and not for the counts.", "The d shell of Ca is wide enough to take in part of the neighbours' states, so its weight at the Fermi level can be too high.", "The remaining notes are on the crystal's structure and ground state.", "r²SCAN puts the magnetic metals Cr, Fe and Co too low in energy beside many of their compounds, so one that has been made can seem unstable, most of all where that element is among its competing phases.", "r²SCAN can give a metal moments that are too large, or that the real one lacks, and can choose the wrong order."], "caution": "The crystal's structure or ground state is in some doubt; see the notes after the results.", "values": {"filled_shells": {"Fe 3d": {"electrons_per_atom": 6.8, "centre_eV": -2.79, "lower_mark_eV": -4.4, "upper_mark_eV": -0.7}, "Co 3d": {"electrons_per_atom": 7.9, "centre_eV": -2.01, "lower_mark_eV": -3.7, "upper_mark_eV": -0.7}, "Ge 4s": {"electrons_per_atom": 1.5, "centre_eV": -9.19, "lower_mark_eV": -10.7, "upper_mark_eV": -4.7}, "Ge 4p": {"electrons_per_atom": 3.4, "centre_eV": -3.25, "lower_mark_eV": -5.7, "upper_mark_eV": -1.2}}, "states_at_the_fermi_level_per_eV_per_atom": 0.49, "mean_states_per_eV_per_atom_in_ranges_from_the_fermi_level": {"−1.5 to 0 eV": 0.78, "−0.3 to 0 eV": 0.45, "0 to 0.3 eV": 0.52, "0 to 1.5 eV": 0.69}, "shares_at_the_fermi_level_percent": {"Fe 3d": 39, "Co 3d": 28, "Ge 4p": 13, "Ca 3d": 11, "Ge 4s": 1, "the rest": 7}, "states_at_the_fermi_level_per_eV_per_atom_of_its_element": {"Ca 3d": 0.28, "Fe 3d": 0.96, "Co 3d": 0.69, "Ge 4s": 0.014, "Ge 4p": 0.16}}, "structure": {"cell": {"a": 3.997, "c": 10.498}, "sites": [["Ca", "2a", 0, 0, 0], ["Fe", "2c", 0, 0.5, 0.25], ["Co", "2d", 0, 0.5, 0.75], ["Ge", "4e", 0, 0, 0.3735]], "relaxed_in": "r²SCAN", "starting_structure": "a calculated one from the Alexandria database"}, "ground_state": {"method": "r²SCAN", "program": "our DFT code", "energy_above_hull_meV_per_atom": 100, "magnetic_order": "antiferromagnetic"}, "notes_on_the_results": {"notes": ["Within 1.5 eV of the Fermi level the density of states, per eV and atom and averaged over about 0.1 eV, is highest (1.35) at −0.85 eV. It stays above half of that from −2.48 to −0.63 eV, which reaches beyond those 1.5 eV. Within 1.5 eV of the Fermi level it is lowest (0.43) at −0.20 eV.", "The remaining notes are on the crystal's structure and ground state.", "Against the structure on which the magnetic orders were first compared, the lowest one's relaxation strains the crystal by up to 2.7% and shifts atoms by up to 0.05 Å."]}, "run_times": {"this_property": ["Our DFT code, r²SCAN single point with density of states, 2 runs (10 atoms, 324 k-points, 2,023-point k-mesh for the density of states, spin-polarised): 77 to 80 s each on 16 vCPUs (AMD EPYC).", "Of these, the runs added for the analysis of the shells (methods run: r²SCAN) used 21 vCPU-minutes.", "Of these, the runs added for the analysis of the Fermi level (methods run: r²SCAN) used 21 vCPU-minutes.", "A calculation may also rest on runs that weren't added for it."]}}